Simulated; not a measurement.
{"series": "Substitutes for Al, and its vacancy, at the 30° Shockley partial (Al core) in AlSb", "what_changes": "the defect", "about": "These values are gathered from the members' own records, and the series may have further members that aren't given here. A pair of members is compared in the methods that have both. The methods disagree on it if two put it in opposite orders, each by more than any stated margin, and it's otherwise too close to tell if one is within that margin. Signs are counted likewise. A percentage is null where the mean size is within the margin. Agreement between methods doesn't show that they're right.", "quantities": [{"quantity": "the binding energy at the best place found, with the Fermi level at mid-gap unless a note says otherwise, in eV (positive for attraction)", "methods_and_checks": ["Plane-wave PAW DFT, on periodic arrays of dislocations 1 to 4 nm apart. r²SCAN relaxed the structures, and the other methods are single points. This kind of calculation missed its small check against measurements. In Si, r²SCAN binds neutral O 44% and neutral B 90% more strongly than measured, and neutral Au 53% more weakly, though measurements average over sites. A weaker check of sites, mostly against images of nitride alloys, passed with 9 of 10: in eight cases in GaN, AlN and diamond (four from one experiment) r²SCAN puts the solute on the observed side of the core, as its size alone would, and in GaN it picks the dislocation that gathers more Al, but not the one that gathers more Mg. Binding energies in other hosts, and the charge levels, are unchecked."], "members": [{"member": "vacancy", "note": "Its charge is −1 at the core and −2 in the perfect crystal. Its record lists doubts.", "r²SCAN": 1.23, "HSE06": 1.35, "dielectric-dependent r²SCAN hybrid": 1.3}, {"member": "Be", "note": "Its charge is −1 at the core and −1 in the perfect crystal. Its record lists doubts.", "HSE06": -0.1}, {"member": "B", "r²SCAN": 0.53, "HSE06": 0.5, "dielectric-dependent r²SCAN hybrid": 0.54}, {"member": "C", "note": "Its charge is +1 at the core and 0 in the perfect crystal. The guest has left its site and is bonded to Al, as when it changes places with a neighbour, both at the core and in the perfect crystal. Its record lists doubts.", "r²SCAN": 1.23, "HSE06": 1.38, "dielectric-dependent r²SCAN hybrid": 1.32}, {"member": "Mg", "note": "Its charge is −1 at the core and −1 in the perfect crystal. Its record lists doubts."}, {"member": "Si", "note": "Its charge is +1 at the core and +1 in the perfect crystal. Its record lists doubts.", "r²SCAN": 0.86, "HSE06": 0.84, "dielectric-dependent r²SCAN hybrid": 0.88}, {"member": "P", "note": "Its charge is +1 at the core and 0 in the perfect crystal. The guest has left its site and is bonded to Al, as when it changes places with a neighbour, both at the core and in the perfect crystal. Its record lists doubts.", "r²SCAN": 0.83, "HSE06": 0.89, "dielectric-dependent r²SCAN hybrid": 0.9}, {"member": "Ti", "r²SCAN": 0.34, "HSE06": 0.35, "dielectric-dependent r²SCAN hybrid": 0.36}, {"member": "Cr", "note": "Its charge is −1 at the core and −1 in the perfect crystal. Its record lists doubts."}, {"member": "Mn", "note": "Its charge is −1 at the core and −1 in the perfect crystal. Its record lists doubts.", "r²SCAN": 0.1}, {"member": "Fe", "note": "Its charge is −1 at the core and −1 in the perfect crystal. Its record lists doubts.", "r²SCAN": 0.09, "HSE06": 0.1, "dielectric-dependent r²SCAN hybrid": 0.1}, {"member": "Ni", "note": "Its charge is 0 at the core and −1 in the perfect crystal.", "r²SCAN": 0.37, "HSE06": 0.32, "dielectric-dependent r²SCAN hybrid": 0.27}, {"member": "Cu", "note": "Its charge is 0 at the core and −2 in the perfect crystal.", "r²SCAN": 0.28, "HSE06": 0.33, "dielectric-dependent r²SCAN hybrid": 0.31}, {"member": "Zn", "note": "Its charge is −1 at the core and −1 in the perfect crystal. Its record lists doubts.", "r²SCAN": -0.05, "HSE06": -0.02, "dielectric-dependent r²SCAN hybrid": -0.04}, {"member": "Ga", "r²SCAN": 0.21, "HSE06": 0.18, "dielectric-dependent r²SCAN hybrid": 0.21}, {"member": "Ge", "note": "Its charge is +1 at the core and +1 in the perfect crystal. Its record lists doubts.", "r²SCAN": 0.92, "HSE06": 0.9, "dielectric-dependent r²SCAN hybrid": 0.95}, {"member": "As", "note": "Its charge is +1 at the core and 0 in the perfect crystal. The guest has left its site and is bonded to Al, as when it changes places with a neighbour, both at the core and in the perfect crystal. Its record lists doubts.", "r²SCAN": 0.9, "HSE06": 0.98, "dielectric-dependent r²SCAN hybrid": 0.99}, {"member": "Cd", "note": "Its charge is −1 at the core and −1 in the perfect crystal. Its record lists doubts."}, {"member": "In", "HSE06": 0.1}, {"member": "Sn", "note": "Its charge is +1 at the core and +1 in the perfect crystal. Its record lists doubts.", "r²SCAN": 0.78, "HSE06": 0.77, "dielectric-dependent r²SCAN hybrid": 0.81}, {"member": "Sb", "note": "Its charge is +1 at the core and +1 in the perfect crystal. Its record lists doubts.", "r²SCAN": 1.1, "HSE06": 1.11, "dielectric-dependent r²SCAN hybrid": 1.15}, {"member": "Au", "note": "Its charge is 0 at the core and −2 in the perfect crystal.", "r²SCAN": 0.83, "HSE06": 0.83, "dielectric-dependent r²SCAN hybrid": 0.85}]}]}